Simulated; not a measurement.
{"formula": "Al2O3", "space_group": "R-3c", "property": "core-level binding energy in X-ray photoemission", "of": {"line": "Al 2p3/2"}, "method": {"name": "HSE06 without the valence electrons' spin–orbit coupling, with a core electron taken out of one atom in a supercell of 80 atoms, and the valence electrons relaxed (ΔSCF)", "program": "dft", "known_error": "In our tests without moments, this calculation in HSE06 missed 25 measured lines of B to Ti by 0.45 eV on average, mostly on the low side."}, "notes": ["The hole leaves the supercell charged. The DFT code adds 0.77 eV for its periodic images, with the electrons' permittivity of 3.0 to 3.1 that it gives in r²SCAN.", "Counted from the valence band's top, an energy tells as much of that top as of the atom's charge, and a spectrum that is counted from the Fermi level would lie higher.", "The energies are the calculation's own, with no measured line to set their scale. In the supercell, the DFT code's search for a lower state of the electrons was off. Satellites, vibrations and surfaces are left out.", "The remaining notes are on the crystal's structure and ground state.", "The gap in r²SCAN is typically 20 to 30% too narrow, by our tests."], "values": {"binding_energy_from_the_valence_band_top_eV": 70.9, "counted_from": "the valence band's top"}, "structure": {"cell": {"a": 4.759, "c": 12.995}, "sites": [["Al", "12c", 0, 0, 0.1481], ["O", "18e", 0.3064, 0, 0.25]], "relaxed_in": "r²SCAN", "starting_structure": "a measured one from the Crystallography Open Database"}, "ground_state": {"method": "r²SCAN", "program": "dft", "energy_above_hull_meV_per_atom": 0, "magnetic_order": "none"}, "notes_on_the_results": {"notes": ["The same calculation in plain r²SCAN gives 73.28 eV. Part of that difference is the core's own, and alike in all of the element's crystals."]}, "run_times": {"this_property": ["HSE06 single point (10 atoms, 72 k-points): 6 s on 16 vCPUs (AMD EPYC).", "r²SCAN DFPT permittivity and Born charges with their ground state (10 atoms, 100 k-points, 100-point k-mesh for the density and further k-points of its own for the field's response): 8 s on 4 vCPUs (AMD EPYC).", "pydefect, image-charge correction: 2 s on 4 vCPUs (AMD EPYC).", "HSE06 ΔSCF core-level binding energy from a ground state and a spin-polarised core-hole run (80 atoms, 9 k-points): 8.7 min on 16 vCPUs (AMD EPYC).", "r²SCAN single point (10 atoms, 72 k-points): 5 s on 4 vCPUs (AMD EPYC).", "r²SCAN ΔSCF core-level binding energy from a ground state and a spin-polarised core-hole run (80 atoms, 9 k-points): 36 s on 16 vCPUs (AMD EPYC).", "Together these used 2.5 vCPU-hours."]}}